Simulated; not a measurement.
{"formula": "ScPd7Sb2", "space_group": "I4/mmm", "property": "Bader charges", "method": {"name": "r²SCAN, with Bader's analysis of the density", "program": "our DFT code", "known_error": "In our tests on over 100 crystals, our DFT code's and VASP's mean charges of an element differed by 0.01 e in the median, and by about 0.3 e at most, in perchlorates, where our DFT code's match a calculation with all the electrons."}, "notes": ["Sites are numbered by element in the order of the structure's list, and are given only where an element's atoms differ by 0.05 e or more.", "A Bader charge is not an oxidation state: in a salt it's usually smaller, and in an alloy it also counts how the atoms share the space.", "Our own script averages the atoms' charges, and gives any maximum of the density on a bond between two like atoms of a non-metal or metalloid to those atoms.", "Electrons between the atoms, as in an electride, count as an atom's unless the density has a maximum there.", "The values leave out spin–orbit coupling."], "structure": {"cell": {"a": 4.007, "c": 22.174}, "sites": [["Sc", "2a", 0, 0, 0], ["Pd", "2b", 0, 0, 0.5], ["Pd", "4d", 0, 0.5, 0.25], ["Pd", "8g", 0, 0.5, 0.0891], ["Sb", "4e", 0, 0, 0.3319]], "relaxed_in": "r²SCAN", "starting_structure": "a calculated one from the Alexandria database"}, "values": {"mean_charges_e": {"Sc": 1.67, "Pd": -0.4, "Sb": 0.57}, "charges_of_unlike_sites_e": {"Pd1": -0.55, "Pd2": -0.26, "Pd3": -0.44}, "mean_basin_volumes_Å3": {"Sc": 9.9, "Pd": 18.5, "Sb": 19.4}}, "ground_state": {"method": "r²SCAN", "program": "our DFT code", "energy_above_hull_meV_per_atom": 33, "magnetic_order": "none"}, "run_times": {"this_property": ["Our DFT code, r²SCAN single point with Bader charges (10 atoms, 576 k-points): 28 s on 4 vCPUs (AMD EPYC)."]}}